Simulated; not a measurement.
{"formula": "SrNi", "space_group": "P6_3/mmc", "property": "magnetic ground state among collinear orders", "method": {"name": "r²SCAN+rVV10", "program": "dft", "known_error": "On metals of V to Ni other than oxides and halides in our tests, it told rightly whether a magnet has a net moment or is an antiferromagnet in 82 of 96, made strong magnets' net moments 14% too large on average, and gave moments to 13 of 22 that have no magnetic order. Its competing phases and elements may have used any of our builds. Put on one zero, their energies agreed within 0.13 meV per atom in nine of ten, but about one magnetic run in fifty ended in another state."}, "notes": ["The moments are spins alone, and a site's is that within a sphere whose radius is about 0.4 of its atom's shortest bond.", "A label such as Ni1 counts that element's sites, in the structure's order.", "Plain r²SCAN's moments in the antiferromagnetic metals that we tested were about right where the measured ones are large, but 1 to 2 μB too high where those are about 2 μB or less. Plain r²SCAN also gives moments, small or large, to many metals that have no magnetic order."], "caution": "Some of these results are doubtful; see the notes after them.", "values": {"magnetic_order": "antiferromagnetic", "kind_of_order_is_decided_in_this_method": false, "net_moment_μB_per_formula_unit": 0.0, "site_moments_μB": {"Ni1": [0.23, -0.23], "Ni2": [0.23, -0.23]}, "list_of_orders": [{"order": "the ground state's order (spins opposed in all of the Ni1–Ni1 pairs at 7.92 Å)", "energy_meV_per_magnetic_atom": -1.5}, {"order": "spins opposed in half of the Ni1–Ni1 pairs at 7.92 Å", "energy_meV_per_magnetic_atom": -0.7}, {"order": "parallel spins", "energy_meV_per_magnetic_atom": 0}, {"order": "no moments", "energy_meV_per_magnetic_atom": 6.5}]}, "structure": {"cell": {"a": 4.05, "c": 15.84}, "sites": [["Sr", "4f", "1/3", "2/3", 0.6234], ["Ni", "2b", 0, 0, 0.25], ["Ni", "2c", "1/3", "2/3", 0.25]], "relaxed_in": "r²SCAN+rVV10", "starting_structure": "a calculated one from the Open Quantum Materials Database"}, "ground_state": {"method": "r²SCAN+rVV10", "program": "dft", "energy_above_hull_meV_per_atom": 8}, "notes_on_the_results": {"notes": ["By their coarse meshes of k-points, the list's energies can be several meV off.", "The magnetic order is undecided, since the lowest states are too close to rank with confidence. The values are for one of them. Spins are parallel out to 7.02 Å, and opposed in all of the Ni1–Ni1 pairs at 7.92 Å and in none at 8.10 Å. The spins form alternating (001) layers, 7.9 Å apart. DFT often gives a metal weak moments that the real one lacks, so this one's may not be real.", "This is the lowest state found from 15 collinear starts. The list's distances and energies, per Ni, are from rougher runs with fewer k-points, on the structure relaxed from parallel spins. With the two compared states relaxed and with the full k-points, this state lies 1.5 meV per Ni below parallel spins."]}}